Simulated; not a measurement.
{"formula": "Rb4YAc3S8", "space_group": "R-3m", "property": "Bader charges", "method": {"name": "r²SCAN+rVV10, with Bader's analysis of the density", "program": "our DFT code", "known_error": "In our tests on over 100 crystals, our DFT code's and VASP's mean charges of an element differed by 0.01 e in the median, and by about 0.3 e at most, in perchlorates, where our DFT code's match a calculation with all the electrons."}, "notes": ["A Bader charge is not an oxidation state: in a salt it's usually smaller, and in an alloy it also counts how the atoms share the space.", "Our own script averages the atoms' charges, and gives any maximum of the density on a bond between two like atoms of a non-metal or metalloid to those atoms.", "The values leave out spin–orbit coupling.", "The remaining notes are on the crystal's structure and ground state.", "The gap in r²SCAN+rVV10 is typically 20 to 30% too narrow, by our tests."], "structure": {"cell": {"a": 8.683, "c": 22.897}, "sites": [["Rb", "3a", 0, 0, 0], ["Rb", "9e", 0.5, 0, 0], ["Y", "3b", 0, 0, 0.5], ["Ac", "9d", 0.5, 0, 0.5], ["S", "6c", 0, 0, 0.2367], ["S", "18h", 0.1579, 0.8421, 0.567]], "relaxed_in": "r²SCAN+rVV10", "starting_structure": "a calculated one from the Alexandria database"}, "values": {"mean_charges_e": {"Rb": 0.8, "Y": 2.06, "Ac": 2.06, "S": -1.43}, "mean_basin_volumes_Å3": {"Rb": 28.8, "Y": 15.4, "Ac": 25.0, "S": 36.6}}, "ground_state": {"method": "r²SCAN+rVV10", "program": "our DFT code", "energy_above_hull_meV_per_atom": 19, "magnetic_order": "none"}, "run_times": {"this_property": ["Our DFT code, r²SCAN+rVV10 single point with Bader charges (16 atoms, 108 k-points): 21 s on 16 vCPUs (Intel Xeon)."]}}